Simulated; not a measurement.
{"series": "Responses to fields and strains: Hf0.5Zr0.5O2 with 2 X on cation sites and 1 anion vacancy, in a cell of 32 formula units, as a (111) film at 0% strain", "what_changes": "the element X", "about": "These values are gathered from the members' own records, and the series may have further members that aren't given here. A pair of members is compared in the methods that have both. The methods disagree on it if two put it in opposite orders, each by more than any stated margin, and it's otherwise too close to tell if one is within that margin. Signs are counted likewise. A percentage is null where the mean size is within the margin. Agreement between methods doesn't show that they're right.", "quantities": [{"quantity": "the polar phase's static permittivity normal to the film", "methods_and_checks": ["DFT, for one domain at 0 K, from structures that the learned potential PET-MAD proposed. Each functional has its own relaxations. Against measurements, the static permittivity of stress-free cells in r²SCAN+rVV10 had errors of −31 to +145% (8 values) in HfO2 and its alloys and −11 to +27% (6 values) in ZrO2 and its alloys."], "members": [{"member": "Al", "r²SCAN+rVV10": 26.5, "r²SCAN": 26.6, "PBEsol": 28.3, "LDA": 26.7}, {"member": "Y", "r²SCAN+rVV10": 22.6, "r²SCAN": 23.3, "PBEsol": 23.9, "LDA": 22.6}, {"member": "La", "r²SCAN+rVV10": 24.0, "r²SCAN": 24.9, "PBEsol": 25.3, "LDA": 23.8}, {"member": "Gd", "r²SCAN+rVV10": 22.9, "r²SCAN": 23.6, "PBEsol": 24.2, "LDA": 22.9}, {"member": "Ga", "r²SCAN+rVV10": 25.4, "r²SCAN": 26.2, "PBEsol": 26.7, "LDA": 25.5}, {"member": "Sc", "r²SCAN+rVV10": 22.4, "r²SCAN": 23.0, "PBEsol": 23.7, "LDA": 22.4}, {"member": "Er", "r²SCAN+rVV10": 22.5, "r²SCAN": 23.2, "PBEsol": 23.8, "LDA": 22.5}, {"member": "Lu", "r²SCAN+rVV10": 22.3, "r²SCAN": 22.9, "PBEsol": 23.6, "LDA": 22.3}], "agreement": {"margin": 0.3, "all methods": {"on_each_member's_sign": {"agree": 8, "disagree": 0}, "on_each_pair's_order": {"agree": 21, "disagree": 0, "too_close_to_tell": 7}}, "r²SCAN against r²SCAN+rVV10": {"on_each_member's_sign": {"agree": 8, "disagree": 0}, "on_each_pair's_order": {"agree": 21, "disagree": 0, "too_close_to_tell": 7}, "mean_difference": 0.638, "mean_absolute_difference_as_percent_of_the_mean_size": 2.7, "mean_absolute_difference_in_changes_between_members_as_percent_of_their_mean_size": 14.0}, "PBEsol against r²SCAN+rVV10": {"on_each_member's_sign": {"agree": 8, "disagree": 0}, "on_each_pair's_order": {"agree": 21, "disagree": 0, "too_close_to_tell": 7}, "mean_difference": 1.36, "mean_absolute_difference_as_percent_of_the_mean_size": 5.8, "mean_absolute_difference_in_changes_between_members_as_percent_of_their_mean_size": 7.1}, "LDA against r²SCAN+rVV10": {"on_each_member's_sign": {"agree": 8, "disagree": 0}, "on_each_pair's_order": {"agree": 21, "disagree": 0, "too_close_to_tell": 7}, "mean_difference": 0.0125, "mean_absolute_difference_as_percent_of_the_mean_size": 0.3, "mean_absolute_difference_in_changes_between_members_as_percent_of_their_mean_size": 6.7}}}, {"quantity": "the polar phase's e33, in C/m²", "methods_and_checks": ["DFT, for one domain at 0 K, from structures that the learned potential PET-MAD proposed. Each functional has its own relaxations. Signs are for an axis along the polarisation, as counted from the fluorite structure. This quantity wasn't checked against measurements in HfO2 or ZrO2."], "members": [{"member": "Al", "r²SCAN+rVV10": -1.45, "r²SCAN": -1.21, "PBEsol": -1.47, "LDA": -1.47}, {"member": "Y", "r²SCAN+rVV10": -1.35, "r²SCAN": -1.18, "PBEsol": -1.25, "LDA": -1.44}, {"member": "La", "r²SCAN+rVV10": -1.48, "r²SCAN": -1.33, "PBEsol": -1.4, "LDA": -1.6}, {"member": "Gd", "r²SCAN+rVV10": -1.45, "r²SCAN": -1.27, "PBEsol": -1.33, "LDA": -1.53}, {"member": "Ga", "r²SCAN+rVV10": -1.29, "r²SCAN": -1.18, "PBEsol": -1.23, "LDA": -1.29}, {"member": "Sc", "r²SCAN+rVV10": -1.24, "r²SCAN": -1.1, "PBEsol": -1.18, "LDA": -1.35}, {"member": "Er", "r²SCAN+rVV10": -1.34, "r²SCAN": -1.16, "PBEsol": -1.23, "LDA": -1.42}, {"member": "Lu", "r²SCAN+rVV10": -1.27, "r²SCAN": -1.11, "PBEsol": -1.19, "LDA": -1.36}], "agreement": {"margin": 0.015, "all methods": {"on_each_member's_sign": {"agree": 8, "disagree": 0}, "on_each_pair's_order": {"agree": 20, "disagree": 5, "too_close_to_tell": 3}}, "r²SCAN against r²SCAN+rVV10": {"on_each_member's_sign": {"agree": 8, "disagree": 0}, "on_each_pair's_order": {"agree": 23, "disagree": 1, "too_close_to_tell": 4}, "mean_difference": 0.166, "mean_absolute_difference_as_percent_of_the_mean_size": 12.2, "mean_absolute_difference_in_changes_between_members_as_percent_of_their_mean_size": 39.4}, "PBEsol against r²SCAN+rVV10": {"on_each_member's_sign": {"agree": 8, "disagree": 0}, "on_each_pair's_order": {"agree": 23, "disagree": 1, "too_close_to_tell": 4}, "mean_difference": 0.0738, "mean_absolute_difference_as_percent_of_the_mean_size": 5.8, "mean_absolute_difference_in_changes_between_members_as_percent_of_their_mean_size": 44.0}, "LDA against r²SCAN+rVV10": {"on_each_member's_sign": {"agree": 8, "disagree": 0}, "on_each_pair's_order": {"agree": 23, "disagree": 2, "too_close_to_tell": 3}, "mean_difference": -0.0738, "mean_absolute_difference_as_percent_of_the_mean_size": 5.4, "mean_absolute_difference_in_changes_between_members_as_percent_of_their_mean_size": 43.3}}}, {"quantity": "the polar phase's d33 with its plane clamped, in pm/V", "methods_and_checks": ["DFT, for one domain at 0 K, from structures that the learned potential PET-MAD proposed. Each functional has its own relaxations. Signs are for an axis along the polarisation, as counted from the fluorite structure. This quantity wasn't checked against measurements in HfO2 or ZrO2."], "members": [{"member": "Al", "r²SCAN+rVV10": -3.66, "r²SCAN": -3.42, "PBEsol": -3.98, "LDA": -2.49}, {"member": "Y", "r²SCAN+rVV10": -1.98, "r²SCAN": -2.07, "PBEsol": -1.79, "LDA": -1.5}, {"member": "La", "r²SCAN+rVV10": -3.55, "r²SCAN": -3.89, "PBEsol": -3.22, "LDA": -2.7}, {"member": "Gd", "r²SCAN+rVV10": -2.37, "r²SCAN": -2.45, "PBEsol": -2.1, "LDA": -1.8}, {"member": "Ga", "r²SCAN+rVV10": -3.23, "r²SCAN": -4.04, "PBEsol": -3.04, "LDA": -2.08}, {"member": "Sc", "r²SCAN+rVV10": -1.53, "r²SCAN": -1.64, "PBEsol": -1.42, "LDA": -1.18}, {"member": "Er", "r²SCAN+rVV10": -1.93, "r²SCAN": -2.02, "PBEsol": -1.75, "LDA": -1.47}, {"member": "Lu", "r²SCAN+rVV10": -1.73, "r²SCAN": -1.83, "PBEsol": -1.61, "LDA": -1.33}], "agreement": {"margin": 0.05, "all methods": {"on_each_member's_sign": {"agree": 8, "disagree": 0}, "on_each_pair's_order": {"agree": 24, "disagree": 3, "too_close_to_tell": 1}}, "r²SCAN against r²SCAN+rVV10": {"on_each_member's_sign": {"agree": 8, "disagree": 0}, "on_each_pair's_order": {"agree": 24, "disagree": 3, "too_close_to_tell": 1}, "mean_difference": -0.173, "mean_absolute_difference_as_percent_of_the_mean_size": 9.3, "mean_absolute_difference_in_changes_between_members_as_percent_of_their_mean_size": 30.8}, "PBEsol against r²SCAN+rVV10": {"on_each_member's_sign": {"agree": 8, "disagree": 0}, "on_each_pair's_order": {"agree": 27, "disagree": 0, "too_close_to_tell": 1}, "mean_difference": 0.134, "mean_absolute_difference_as_percent_of_the_mean_size": 8.6, "mean_absolute_difference_in_changes_between_members_as_percent_of_their_mean_size": 19.7}, "LDA against r²SCAN+rVV10": {"on_each_member's_sign": {"agree": 8, "disagree": 0}, "on_each_pair's_order": {"agree": 26, "disagree": 1, "too_close_to_tell": 1}, "mean_difference": 0.679, "mean_absolute_difference_as_percent_of_the_mean_size": 27.2, "mean_absolute_difference_in_changes_between_members_as_percent_of_their_mean_size": 38.0}}}, {"quantity": "the tetragonal phase's static permittivity normal to the film, with its fourfold axis at about 55° to the film's normal", "methods_and_checks": ["DFT, for one domain at 0 K, from structures that the learned potential PET-MAD proposed. Each functional has its own relaxations. Against measurements, the static permittivity of stress-free cells in r²SCAN+rVV10 had errors of −31 to +145% (8 values) in HfO2 and its alloys and −11 to +27% (6 values) in ZrO2 and its alloys."], "members": [{"member": "Al", "note": "In every method the tetragonal cell has distorted with the cell's own period, and only 42 to 69% of the Hf and Zr that could have eight bonds keep them. That can halve its permittivity.", "r²SCAN+rVV10": 34.9, "r²SCAN": 30.8, "PBEsol": 39.0, "LDA": 33.9}, {"member": "Y", "r²SCAN+rVV10": 44.9, "r²SCAN": 42.5, "PBEsol": 43.1, "LDA": 37.2}, {"member": "La", "note": "In every method the tetragonal cell has distorted with the cell's own period, and only 57 to 65% of the Hf and Zr that could have eight bonds keep them. That can halve its permittivity.", "r²SCAN+rVV10": 38.6, "r²SCAN": 41.1, "PBEsol": 40.1, "LDA": 36.2}, {"member": "Gd", "note": "In every method the tetragonal cell has distorted with the cell's own period, and only 46 to 57% of the Hf and Zr that could have eight bonds keep them. That can halve its permittivity.", "r²SCAN+rVV10": 37.3, "r²SCAN": 40.6, "PBEsol": 39.3, "LDA": 34.5}, {"member": "Ga", "note": "In r²SCAN+rVV10, r²SCAN and PBEsol the tetragonal cell has distorted with the cell's own period, and only 69% of the Hf and Zr that could have eight bonds keep them. That can halve its permittivity. The other methods are in a less distorted form. The tetragonal phase's ions don't respond linearly to fields of ±1 MV/cm in r²SCAN+rVV10, so its linear values may hold only for much smaller ones.", "r²SCAN+rVV10": 50.0, "r²SCAN": 45.3, "PBEsol": 57.3, "LDA": 39.9}, {"member": "Sc", "r²SCAN+rVV10": 51.5, "r²SCAN": 78.2, "PBEsol": 52.9, "LDA": 41.7}, {"member": "Er", "r²SCAN+rVV10": 45.3, "r²SCAN": 42.8, "PBEsol": 43.3, "LDA": 37.4}, {"member": "Lu", "r²SCAN+rVV10": 45.7, "r²SCAN": 44.7, "PBEsol": 44.6, "LDA": 37.8}], "agreement": {"margin": 0.4, "all methods": {"on_each_member's_sign": {"agree": 8, "disagree": 0}, "on_each_pair's_order": {"agree": 24, "disagree": 1, "too_close_to_tell": 3}}, "r²SCAN against r²SCAN+rVV10": {"on_each_member's_sign": {"agree": 8, "disagree": 0}, "on_each_pair's_order": {"agree": 26, "disagree": 0, "too_close_to_tell": 2}, "mean_difference": 2.23, "mean_absolute_difference_as_percent_of_the_mean_size": 13.6, "mean_absolute_difference_in_changes_between_members_as_percent_of_their_mean_size": 135.7}, "PBEsol against r²SCAN+rVV10": {"on_each_member's_sign": {"agree": 8, "disagree": 0}, "on_each_pair's_order": {"agree": 24, "disagree": 1, "too_close_to_tell": 3}, "mean_difference": 1.42, "mean_absolute_difference_as_percent_of_the_mean_size": 6.1, "mean_absolute_difference_in_changes_between_members_as_percent_of_their_mean_size": 51.6}, "LDA against r²SCAN+rVV10": {"on_each_member's_sign": {"agree": 8, "disagree": 0}, "on_each_pair's_order": {"agree": 26, "disagree": 0, "too_close_to_tell": 2}, "mean_difference": -6.2, "mean_absolute_difference_as_percent_of_the_mean_size": 14.2, "mean_absolute_difference_in_changes_between_members_as_percent_of_their_mean_size": 57.7}}}, {"quantity": "the monoclinic phase's static permittivity normal to the film, with its long axis (when stress-free) at about 55° to the film's normal, its twofold axis at about 55° to the film's normal and the normal within its acute angle", "methods_and_checks": ["DFT, for one domain at 0 K, from structures that the learned potential PET-MAD proposed. Each functional has its own relaxations. Against measurements, the static permittivity of stress-free cells in r²SCAN+rVV10 had errors of −31 to +145% (8 values) in HfO2 and its alloys and −11 to +27% (6 values) in ZrO2 and its alloys."], "members": [{"member": "Y", "note": "In every method the monoclinic cell lies 34 to 42% of the way from the pure phase to the tetragonal phase, so its permittivity can be far from an undistorted one's.", "r²SCAN+rVV10": 24.6, "r²SCAN": 23.5, "PBEsol": 23.8}, {"member": "Sc", "note": "In every method the monoclinic cell lies 29 to 35% of the way from the pure phase to the tetragonal phase, so its permittivity can be far from an undistorted one's.", "r²SCAN+rVV10": 22.7, "r²SCAN": 23.1, "PBEsol": 23.1, "LDA": 22.2}, {"member": "Er", "note": "In every method the monoclinic cell lies 34 to 41% of the way from the pure phase to the tetragonal phase, so its permittivity can be far from an undistorted one's.", "r²SCAN+rVV10": 24.0, "r²SCAN": 23.3, "PBEsol": 23.6}, {"member": "Lu", "note": "In every method the monoclinic cell lies 30 to 38% of the way from the pure phase to the tetragonal phase, so its permittivity can be far from an undistorted one's.", "r²SCAN+rVV10": 23.1, "r²SCAN": 22.5, "PBEsol": 23.3, "LDA": 23.0}], "agreement": {"margin": 0.2, "all methods": {"on_each_member's_sign": {"agree": 4, "disagree": 0}, "on_each_pair's_order": {"agree": 3, "disagree": 1, "too_close_to_tell": 2}}, "r²SCAN against r²SCAN+rVV10": {"on_each_member's_sign": {"agree": 4, "disagree": 0}, "on_each_pair's_order": {"agree": 3, "disagree": 1, "too_close_to_tell": 2}, "mean_difference": -0.5, "mean_absolute_difference_as_percent_of_the_mean_size": 3.0, "mean_absolute_difference_in_changes_between_members_as_percent_of_their_mean_size": 69.7}, "PBEsol against r²SCAN+rVV10": {"on_each_member's_sign": {"agree": 4, "disagree": 0}, "on_each_pair's_order": {"agree": 4, "disagree": 0, "too_close_to_tell": 2}, "mean_difference": -0.15, "mean_absolute_difference_as_percent_of_the_mean_size": 1.9, "mean_absolute_difference_in_changes_between_members_as_percent_of_their_mean_size": 63.6}, "LDA against r²SCAN+rVV10": {"on_each_member's_sign": {"agree": 2, "disagree": 0}, "on_each_pair's_order": {"agree": 1, "disagree": 0}, "mean_difference": -0.3, "mean_absolute_difference_as_percent_of_the_mean_size": 1.3, "mean_absolute_difference_in_changes_between_members_as_percent_of_their_mean_size": 100.0}}}]}